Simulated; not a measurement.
{"formula": "Zr2FeCu", "space_group": "P4/mmm", "property": "electric field gradients and quadrupole couplings", "method": {"name": "r²SCAN", "program": "dft", "known_error": "In our tests on 74 crystals, none a known magnet or with a U, 83 quadrupole couplings lay typically 10% from the measured ones, but small ones can be far off, and in four salts with nearly degenerate d orbitals Fe's Mössbauer splittings were mostly 1.6 to 3 times too large."}, "notes": ["The gradients are for atoms at rest. Vzz is the tensor's principal value of largest size. A coupling is the size of eQVzz/h, for the isotope's tabulated quadrupole moment Q (Stone, IAEA, INDC(NDS)-0833, 2021).", "The gradients are those of the magnetic state, whose order, uneven filling of the orbitals or slight distortion can give a site a gradient or an asymmetry that the structure's symmetry forbids. Where it makes a site's atoms differ, the largest is given. An NQR line leaves out the hyperfine field of that order, which would split it.", "The remaining notes are on the crystal's structure and ground state.", "r²SCAN puts the magnetic metals Cr, Fe and Co too low in energy beside many of their compounds, so one that has been made can seem unstable, most of all where that element is among its competing phases.", "r²SCAN can give a metal moments that are too large, or that the real one lacks, and can choose the wrong order."], "caution": "Some of these results are doubtful; see the notes after them.", "structure": {"cell": {"a": 4.559, "c": 3.265}, "sites": [["Zr", "2e", 0, 0.5, 0.5], ["Fe", "1a", 0, 0, 0], ["Cu", "1c", 0.5, 0.5, 0]], "relaxed_in": "r²SCAN", "starting_structure": "a calculated one from the Alexandria database"}, "values": {"sites": {"Zr": {"Vzz_1e21_V_per_m2": 3.2, "asymmetry": 0.33, "isotope": "91Zr", "quadrupole_coupling_size_MHz": 13.6, "highest_NQR_line_MHz": 4.01}, "Fe": {"Vzz_1e21_V_per_m2": -1.1, "asymmetry": 0.0}, "Cu": {"Vzz_1e21_V_per_m2": -0.16, "asymmetry": 0.0, "Vzz_axis": "along c", "isotope": "63Cu", "quadrupole_coupling_size_MHz": 0.836, "highest_NQR_line_MHz": 0.418}}}, "ground_state": {"method": "r²SCAN", "program": "dft", "energy_above_hull_meV_per_atom": 88, "magnetic_order": "ferrimagnetic"}, "notes_on_the_results": {"notes": ["By Löwdin's projections, Cu's d orbitals hold 9.65 electrons, and dxy + dx²−y² − (dxz + dyz)/2 − dz² is −0.01, with z along the axis of Vzz. These counts move charge from anions to cations, so they compare only between sites with like neighbours, and to about 0.03 electron. A positive imbalance makes Vzz more positive, but uneven p orbitals, which aren't counted, often outweigh it.", "At Zr and Fe, a coarser mesh of k-points may change the gradient by up to a quarter, or by 0.04 × 10²¹ V/m² where it is small."]}, "run_times": {"this_property": ["r²SCAN single point with electric field gradients, 2 runs (4 atoms, spin-polarised): 81 s (14,994 k-points) and 84 s (5,508 k-points) on 16 vCPUs.", "r²SCAN single point (4 atoms, 3,168 k-points, spin-polarised): 3.0 min on 4 vCPUs (Intel Xeon).", "Together these used 56 vCPU-minutes."]}}